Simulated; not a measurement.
{"formula": "LaMg9Ni3", "space_group": "C2/m", "property": "orbital make-up of the electronic states", "method": {"name": "r²SCAN, with Löwdin's projections of the states", "program": "our DFT code", "known_error": "In our tests on 61 crystals, our DFT code and VASP agreed within 0.05 eV on a centre and 1 point on a share nine times in ten, but another choice of orbitals often changes a share by 10 to 60% of itself, and typically moves a centre by 0.1 eV, or by 0.3 for an early metal's d and 0.7 for a metal's p."}, "notes": ["Our DFT code projects the states on free atoms' orbitals, made orthogonal by Löwdin's method, and our own script averages over energy, so counts and shares are approximate.", "A shell's centre is the mean energy of the middle 80% of its filled states, over all its element's atoms, and its marks are the means around their 10% and 90% points. Its count includes its share of the bonds, so a formally empty shell has one too.", "Energies are from the Fermi level, and states are counted down to −12 eV, or −17 for La 5d. A shell may have gaps between its marks, so its centre is a mean and needn't be a level. Weight in a distant band can pull a mark far out, and the centre too.", "Densities of states are of both spins, and are converged to about 5%, except beside narrow peaks and in dips. Those at the Fermi level are averaged over about 0.1 eV, so beside a steep edge they take in its tail.", "The d shell of La is wide enough to take in part of the neighbours' states, so its weight in the filled states and at the Fermi level can be too high.", "The f shell of La is empty in the free atom, so its count is mixed in from other states, and its weight in the filled states and at the Fermi level depends much on the projection."], "caution": "Some of these results are doubtful; see the notes after them.", "structure": {"cell": {"a": 5.416, "b": 14.004, "c": 7.101, "beta": 110.56}, "sites": [["La", "2a", 0, 0, 0], ["Mg", "2c", 0, 0, 0.5], ["Mg", "8j", 0.0881, 0.3855, 0.2145], ["Mg", "8j", 0.1544, 0.1806, 0.3234], ["Ni", "2d", 0, 0.5, 0.5], ["Ni", "4e", 0.25, 0.25, 0]], "relaxed_in": "r²SCAN", "starting_structure": "a calculated one from the Alexandria database"}, "values": {"filled_shells": {"La 5d": {"electrons_per_atom": 3.2, "centre_eV": -1.44, "lower_mark_eV": -3.7, "upper_mark_eV": -0.2}, "La 4f": {"electrons_per_atom": 0.1, "centre_eV": -1.16, "lower_mark_eV": -2.7, "upper_mark_eV": -0.1}, "Ni 3d": {"electrons_per_atom": 9.1, "centre_eV": -1.37, "lower_mark_eV": -2.2, "upper_mark_eV": -0.7}}, "states_at_the_fermi_level_per_eV_per_atom": 0.52, "mean_states_per_eV_per_atom_in_ranges_from_the_fermi_level": {"−1.5 to 0 eV": 1.28, "−0.3 to 0 eV": 0.65, "0 to 0.3 eV": 0.51, "0 to 1.5 eV": 0.43}, "shares_at_the_fermi_level_percent": {"La 5d": 25, "Ni 3d": 22, "La 4f": 1, "the rest": 52}, "states_at_the_fermi_level_per_eV_per_atom_of_its_element": {"La 5d": 1.71, "La 4f": 0.082, "Ni 3d": 0.5}}, "ground_state": {"method": "r²SCAN", "program": "our DFT code", "energy_above_hull_meV_per_atom": 63, "magnetic_order": "none"}, "notes_on_the_results": {"notes": ["Within 1.5 eV of the Fermi level the density of states, per eV and atom and averaged over about 0.1 eV, is highest (2.96) at −1.30 eV. It stays above half of that from −1.68 to −1.12 eV, which reaches beyond those 1.5 eV. Within 1.5 eV of the Fermi level it is lowest (0.35) at +1.40 eV.", "The rest of the states lies in shells that aren't named, such as most elements' outer s, or in no orbital, as between the atoms. At the Fermi level it is so large that the named shells are a poor description. Most metals' empty p shells aren't projected on, so their neighbours' counts and shares take in part of that weight."]}, "run_times": {"this_property": ["Our DFT code, r²SCAN single point with density of states (13 atoms, 384 k-points, 1,960-point k-mesh for the density of states): 92 s on 16 vCPUs (Intel Xeon)."]}}